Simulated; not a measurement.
{"formula": "RbTl2InCl6", "space_group": "R-3", "property": "electric field gradients and quadrupole couplings", "method": {"name": "r²SCAN+rVV10", "program": "dft", "known_error": "In our tests on 74 crystals, 83 quadrupole couplings of various elements lay typically 10% from the measured ones, and within 25% four times in five, though small ones can be far off."}, "notes": ["The gradients are for atoms at rest. Vzz is the tensor's principal value of largest size. A coupling is the size of eQVzz/h, for the isotope's tabulated quadrupole moment Q (Stone, IAEA, INDC(NDS)-0833, 2021).", "Spin–orbit coupling is left out, which can move the gradients at and beside Tl and In. In our tests it moved some heavy elements' by next to nothing, and Bi's in Bi₂Se₃ by over half.", "We haven't compared a gradient at Tl with measurement, so the known error doesn't cover it.", "The remaining notes are on the crystal's structure and ground state.", "Without spin–orbit coupling, the gap in r²SCAN+rVV10 of a halide of Tl or Pb is typically about 10% too narrow."], "values": {"sites": {"Rb": {"Vzz_1e21_V_per_m2": 4.29, "asymmetry": 0.0, "isotope": "87Rb", "quadrupole_coupling_size_MHz": 13.9, "highest_NQR_line_MHz": 6.93}, "Tl": {"Vzz_1e21_V_per_m2": 1.3, "asymmetry": 0.0}, "In": {"Vzz_1e21_V_per_m2": -0.198, "asymmetry": 0.0, "isotope": "115In", "quadrupole_coupling_size_MHz": 3.7, "highest_NQR_line_MHz": 0.617}, "Cl": {"Vzz_1e21_V_per_m2": 9.97, "asymmetry": 0.25, "Vzz_axis": "towards a neighbouring In", "isotope": "35Cl", "quadrupole_coupling_size_MHz": 19.7, "highest_NQR_line_MHz": 9.95}}}, "structure": {"cell": {"a": 8.035, "c": 16.761}, "sites": [["Rb", "3a", 0, 0, 0], ["Tl", "6c", 0, 0, 0.2647], ["In", "3b", 0, 0, 0.5], ["Cl", "18f", 0.0329, 0.27, 0.5877]], "relaxed_in": "r²SCAN+rVV10", "starting_structure": "a calculated one from the Alexandria database"}, "ground_state": {"method": "r²SCAN+rVV10", "program": "dft", "energy_above_hull_meV_per_atom": 43, "magnetic_order": "none"}, "notes_on_the_results": {"notes": ["By Löwdin's projections, Cl's p orbital along the axis of Vzz holds 1.72 electrons, and the two across it 1.89 each on average. These counts move charge from anions to cations, so they compare only between sites with like neighbours, and to about 0.03 electron. In our tests an imbalance of under 0.2 electron followed the gradient poorly.", "The remaining notes are on the crystal's structure and ground state.", "The crystal's relaxation began in space group R3 with 10 atoms in the primitive cell, and ended within 0.03 Å of the higher symmetry of space group R-3."]}, "run_times": {"this_property": ["r²SCAN+rVV10 single point with electric field gradients (10 atoms, 5×5×5 k-mesh): 15 s on 4 vCPUs (AMD EPYC).", "r²SCAN+rVV10 single point (10 atoms, 5×5×5 k-mesh): 36 s on 4 vCPUs (Intel Xeon).", "Together these used 3.4 vCPU-minutes."]}}